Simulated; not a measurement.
{"formula": "BaRh2Sn", "space_group": "Pmmn", "property": "plasma frequency and Fermi velocity", "method": {"name": "r²SCAN", "program": "The DFT code and BoltzTraP2 26.3.1", "known_error": "In our tests on 28 metals, its plasma frequencies missed the measured ones by 13% in the median and were mostly too high, most of all in the magnets Fe and FeSn, at 1.7 and 2.6 times the measured."}, "notes": ["BoltzTraP2 interpolated the bands from 1176 irreducible k-points. The sums over the Fermi surface are at 300 K, without spin–orbit coupling. The plasma frequency is Drude's, unscreened. All electrons are taken to have one mean free path λ, which isn't calculated. Correlations that make electrons heavier are left out."], "caution": "The crystal's structure or ground state is in some doubt; see the notes after the results.", "structure": {"origin_choice": 2, "cell": {"a": 4.491, "b": 7.055, "c": 6.232}, "sites": [["Ba", "2a", 0.25, 0.25, 0.1391], ["Rh", "4e", 0.25, 0.0522, 0.6214], ["Sn", "2b", 0.25, 0.75, 0.3621]], "relaxed_in": "r²SCAN", "starting_structure": "a calculated one from the Alexandria database"}, "values": {"plasma_frequency_eV": 2.99, "rms_fermi_velocity_1e5_m_per_s": 3.66, "resistivity_times_mean_free_path_1e-16_ohm_m2": 21.8, "lowest_plasma_frequency_eV": 1.44, "highest_plasma_frequency_eV": 3.81, "resistivity_times_mean_free_path_along_best_axis_1e-16_ohm_m2": 14.7, "resistivity_times_mean_free_path_along_worst_axis_1e-16_ohm_m2": 87.1}, "ground_state": {"method": "r²SCAN", "program": "dft", "energy_above_hull_meV_per_atom": 41, "magnetic_order": "none"}, "notes_on_the_results": {"notes": ["The plasma frequency is 3.81 eV along a, 3.20 along b and 1.44 along c, with a root mean square of 2.99. On their own k-mesh, these sums have 0.63 states per eV and atom at the Fermi level.", "The resistivity times λ is 14.7 × 10⁻¹⁶ Ω m² along a, 17.1 along b and 87.1 along c, with a harmonic mean of 21.8.", "The remaining notes are on the crystal's structure and ground state.", "Another structure of this formula, one from Alexandria in space group R-3m, lies 21 meV per atom below the crystal."]}, "run_times": {"this_property": ["r²SCAN single point with band energies (8 atoms, 240 k-points, bands at 81 k-points): 36 s on 4 vCPUs (Intel Xeon).", "r²SCAN single point with band energies, 6 runs (8 atoms, 240 k-points): from 12 s (bands at 320 k-points) to 44 s (bands at 462 k-points) on 16 vCPUs, summing to 2.3 min.", "BoltzTraP2, band interpolation and Boltzmann transport, 4 runs (8 atoms, 7 bands): from 5 s (81 irreducible k-points) to 12 s (1,176 irreducible k-points) on 4 vCPUs (AMD EPYC), summing to 27 s.", "Together these used 40 vCPU-minutes."]}}